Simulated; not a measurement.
{"formula": "RbPN2", "space_group": "C2/c", "property": "spin–orbit splittings at the band edges", "method": {"name": "r²SCAN with spin–orbit coupling", "program": "dft", "known_error": "In our tests on 11 semiconductors with no atom heavier than tellurium, r²SCAN's split-off energies were typically 5% under the measured ones (in Carrier and Wei, arXiv:cond-mat/0403409), while its gaps are usually too narrow, and its spin splittings have had only one test against measurement (Sakano et al., arXiv:1205.3005)."}, "notes": ["The bands, and so the gap, were made self-consistent with spin–orbit coupling, with no atom moved.", "The crystal has an inversion, which with time reversal keeps every level twofold, so no band's spins are split.", "Coordinates of k are in the reciprocal axes of the conventional cell.", "The remaining notes are on the crystal's structure and ground state.", "The gap in r²SCAN is typically 20 to 30% too narrow, by our tests."], "values": {"r²SCAN_gap_without_the_coupling_eV": 3.88, "r²SCAN_gap_with_the_coupling_eV": 3.88, "valence_top_at": "near k = (0, 0.67, 0)", "conduction_bottom_at": "Γ", "valence_spin_splitting_meV": 0, "valence_spin_splitting_coefficient_α_eV_Å": 0, "conduction_spin_splitting_meV": 0, "conduction_spin_splitting_coefficient_α_eV_Å": 0}, "structure": {"cell": {"a": 6.329, "b": 10.586, "c": 4.519, "beta": 110.08}, "sites": [["Rb", "4e", 0, 0.1551, 0.25], ["P", "4e", 0, 0.5016, 0.25], ["N", "8f", 0.1472, 0.4198, 0.0732]], "relaxed_in": "r²SCAN", "starting_structure": "a calculated one from the Open Quantum Materials Database"}, "ground_state": {"method": "r²SCAN", "program": "dft", "energy_above_hull_meV_per_atom": 27, "magnetic_order": "none"}, "notes_on_the_results": {"notes": ["Without the coupling, neither edge is a threefold level that lies clear of the other bands, so no split-off energy is given.", "The remaining notes are on the crystal's structure and ground state.", "The crystal lies 27 meV per atom above another structure of this formula, one from our own calculations in space group Cmce."]}, "run_times": {"this_property": ["r²SCAN+SOC single point with band energies (8 atoms, 80 k-points, with a search for the band edges over many further k-points): 7 s on 16 vCPUs (Intel Xeon)."]}}